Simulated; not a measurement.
{"material": "amorphous B₅₁C₄₉ at 1.772 g/cm³", "nominal_atomic_percent": {"B": 51.0, "C": 49.0}, "how_its_cells_were_made": "Learned potentials (NEPs) cooled 6 melts of about 100 atoms (starting temperature 3000 to 3500 K) at 6.6 to 7.6 K/ps, at the stated density. Of several coolings of each, the amorphous one of lowest energy was annealed by the learned potential PET-MAD. The amorphous ones were 6 from NEP89. VASP, in r²SCAN+rVV10 without spin, then relaxed each glass's atoms at 0 K. Springs hindered gas molecules from forming while it was hot. The density is an input. So fast a quench leaves far more dangling bonds than a real film has, and the composition may really crystallise or unmix.", "cell": "Number 5 of 6. One cell's values scatter about the glass's.", "atoms_in_the_cell": {"B": 50, "C": 48}, "structure": {"method": "A learned potential's quench, last relaxed in r²SCAN+rVV10 by our DFT code.", "cubic_cell_side_angstrom": 10.154, "positions_angstrom": {"B": [[7.68, 0.81, 6.71], [3.33, 0.37, 9.32], [9.35, 2.95, 4.43], [7.12, 9.26, 9.25], [8.54, 4.35, 5.54], [5.06, 5.44, 2.76], [1.12, 2.14, 0.33], [5.22, 10.02, 4.32], [4.35, 9.98, 5.96], [1.04, 0.89, 4.34], [3.0, 7.18, 2.71], [7.34, 8.3, 7.16], [4.68, 4.52, 1.34], [7.73, 1.65, 8.97], [6.92, 9.47, 4.58], [0.54, 3.29, 7.14], [5.14, 9.1, 8.21], [8.29, 1.62, 4.91], [5.41, 1.2, 7.84], [10.06, 1.7, 5.48], [4.55, 6.71, 9.64], [2.61, 2.02, 6.41], [4.54, 2.78, 9.68], [9.83, 8.11, 1.67], [2.99, 5.18, 0.89], [7.83, 5.86, 7.55], [3.55, 2.39, 2.06], [9.03, 7.06, 5.58], [8.97, 2.72, 1.58], [1.36, 2.52, 4.98], [9.39, 5.71, 3.35], [2.75, 1.72, 4.54], [1.3, 9.38, 2.38], [7.12, 3.66, 3.42], [7.27, 6.17, 4.06], [6.91, 3.42, 7.7], [1.03, 6.23, 1.84], [0.79, 1.98, 2.44], [6.37, 0.64, 3.39], [7.96, 10.15, 1.11], [5.07, 7.7, 4.0], [0.6, 7.88, 3.81], [1.17, 9.93, 0.02], [2.3, 7.8, 0.53], [2.55, 1.87, 8.54], [9.03, 0.08, 2.73], [7.51, 8.24, 2.83], [7.61, 1.16, 2.27], [6.13, 2.69, 1.45], [9.62, 9.5, 5.68]], "C": [[2.16, 8.4, 3.32], [3.07, 0.68, 5.95], [3.87, 9.1, 9.08], [5.45, 9.97, 6.97], [2.86, 9.13, 4.3], [9.14, 0.7, 6.19], [6.84, 9.63, 6.34], [3.86, 1.9, 3.5], [1.84, 0.93, 9.65], [6.4, 8.2, 8.51], [10.13, 6.95, 2.69], [4.22, 8.89, 4.68], [3.52, 7.93, 9.73], [9.97, 4.4, 2.59], [0.5, 0.49, 2.86], [8.97, 2.64, 9.15], [1.0, 8.76, 0.9], [1.93, 4.07, 1.34], [6.69, 7.77, 3.92], [0.27, 3.35, 5.59], [5.06, 1.27, 3.78], [9.34, 3.42, 7.95], [7.45, 2.77, 2.02], [8.29, 4.12, 7.21], [9.96, 8.24, 5.07], [6.82, 1.86, 7.66], [7.8, 3.13, 4.75], [8.7, 5.76, 4.73], [1.96, 2.75, 7.5], [7.9, 0.54, 3.84], [6.44, 5.04, 3.38], [4.31, 5.23, 10.08], [9.77, 2.54, 0.19], [5.98, 4.43, 8.42], [0.76, 4.78, 1.65], [4.31, 6.67, 3.23], [8.25, 7.12, 6.89], [7.69, 0.32, 9.78], [2.42, 6.55, 1.38], [5.91, 6.86, 8.93], [6.55, 5.75, 8.4], [9.88, 3.03, 2.94], [4.72, 2.85, 1.11], [2.03, 2.64, 1.6], [4.17, 1.56, 8.8], [4.87, 4.19, 9.21], [8.49, 8.86, 1.88], [2.23, 0.11, 4.94]]}}, "density": {"method": "It's an input.", "g_per_cm3": 1.77}, "pressure": {"method": "The static pressure at that density, in r²SCAN+rVV10 by our DFT code.", "known_error": "It was within 1.5 GPa of VASP's in 19 films. It depends on the quench, and isn't a prediction of a deposited film's stress.", "gpa": -1.7}, "thermal_conductivity": {"method": "Calculated by the harmonic theory of Allen and Feldman, in r²SCAN+rVV10 without spin, by our plane-wave PAW DFT code. That relaxed the cell's atoms again at its volume, to 0.003 eV/Å, and found its force constants by perturbation theory, at 500 eV and the k-point (¼, ¼, ¼). They were interpolated to 4×4×4 wavevectors. The long-ranged forces of the Born charges are left out in this cell, where the filled and empty levels at that k-point, which may be a defect's, lie within 0.5 eV, and the levels there are smeared by 0.05 eV. A mode's diffusivity sums its couplings to the others by the heat flux, and we gave that sum's delta function a Gaussian's standard deviation of 2.3 meV, which is four spacings of the lower half of the modes. The modes have Bose–Einstein statistics, and the structure is frozen at every temperature. Anharmonicity, the long free paths of sound waves, any electrons' heat and a film's interfaces are left out.", "known_error": "It failed its check, and can read far too low. For 17 films of silicon nitride, silicon and carbon at room temperature, it gave a median 0.7 of the measured value, and 0.4 to 1.0 for eight in ten. It told them apart no better than one constant does. Hydrogenated silicon came out at a third of the measured value, and a bulk diamond-like carbon at under a tenth. Three carbon films read 0.8 to 1.5 at room temperature, and 0.4 to 0.9 at 100 K.", "cautions": ["Some of these results are doubtful; see the notes after them."], "at_300_k_w_per_m_k": 1.32, "along_x_y_and_z_at_300_k_w_per_m_k": [1.5, 1.41, 1.04], "by_temperature_w_per_m_k": {"100 K": 0.382, "150 K": 0.661, "200 K": 0.921, "250 K": 1.14, "300 K": 1.32, "400 K": 1.57, "500 K": 1.73, "600 K": 1.83}, "notes_on_the_results": {"cautions": ["In this cell, halving or doubling the Gaussian changes the value at 100 K by 13%."]}}, "notes_on_the_results": {"remarks": ["The cells that count have small voids, as 3% of their volume lies over 2.5 Å from any atom."]}, "run_times": ["r²SCAN+rVV10 relaxation, perturbation theory and Allen–Feldman sums in our DFT code (98 atoms): 333 s on 16 vCPUs (AMD EPYC)."]}